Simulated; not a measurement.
{"formula": "Sb2S3", "space_group": "Pnma", "property": "a dopant's or impurity's charge states, levels and formation energy", "of": {"defect": "Cd on Sb's site", "site": ["Sb", "4c", 0.029, 0.25, 0.1735]}, "series": ["Guests on Sb's site in Sb2S3 (Pnma)", "Cd on Sb's site in different crystals"], "results": {"r²SCAN+rVV10": {"method": {"name": "r²SCAN+rVV10 supercell at one k-point, searched from several starting structures in PBEsol, corrected for its size, and set against HSE06's band edges, with the energies of the states that are stable or nearly so from a larger supercell of 120 atoms at four k-points", "program": "VASP 6.6.1 for the supercells and the alignment of the band edges, and our DFT code for the host's permittivities, gap in HSE06 and competing phases, with our own scripts for the search, the relaxations and the size correction", "known_error": "As it's run here, 23 levels of single acceptors were 0.20 eV from measured ones on average, or 48% of their mean depth, and mostly too deep. It gave no value for 1 more, which may be the harder ones. The tests of the method as it's run here weren't blind: the calculation, and our rules for which values count, were refined after results on those cases had been seen, though nothing was fitted to them. With earlier builds and no larger supercell, a blind test missed our pass mark on 15 acceptors, whose depths were 0.20 eV from measured ones on average (75% of the mean depth), and mostly too large. Formation energies were checked only for 8 interstitial 3d metals in Si, and were 0.43 eV (16%) from measured ones on average, and mostly too low.", "formation_energies": "They are VASP's, all lowered by 0.03 eV, which is our DFT code's difference from it on single points at a charge of −1, each with its own elements. That is because VASP's PAW files here are lighter."}, "values": {"host_band_gap_in_HSE06_eV": 1.83, "stable_charges": [1, -1], "transition_levels": [{"charges": "+1/-1", "above_valence_band_eV": 0.47, "below_conduction_band_eV": 1.35}], "formation_energy_with_fermi_level_at_valence_band_top_eV": {"+1": 0.28, "-1": 1.23}, "formation_energy_with_fermi_level_in_mid_gap_eV": 0.31, "growth_for_these_energies": {"favours_the_defect": "most", "chemical_potentials_from_elements_at_0_K_eV": {"Cd": -1.57, "Sb": -0.8}, "in_equilibrium_with": ["elemental S", "solid CdS from the Materials Project"]}}, "bader_charges": {"method": "Bader's partition of r²SCAN+rVV10's density in our DFT code, on VASP's structures and spins, in units of e. They are usually much smaller than formal charges.", "by_the_cell's_charge": {"+1": {"guest": 0.98, "atom_that_it_replaces": 1.28, "nearest_neighbours": [{"element": "S", "count": 5, "mean_charge": -0.78, "in_the_perfect_crystal": -0.86}]}, "−1": {"guest": 0.96, "atom_that_it_replaces": 1.28, "nearest_neighbours": [{"element": "S", "count": 4, "mean_charge": -0.88, "in_the_perfect_crystal": -0.85}]}}}, "second_code": {"method": "Our DFT code repeated the stable states in r²SCAN+rVV10 as single points on VASP's structures and spins, with its own PAW files and its own energies of the elements. It then searched each for a lower electronic state, with the spin free and the atoms held. The structures, the band edges, any change in a larger supercell and any hydrogen-like estimate are taken from the first calculation, so those aren't checked.", "levels_above_valence_band": {"(+1/−1)": {"VASP_eV": 0.47, "dft_eV": 0.47, "difference_as_percent_of_the_gap": -0.2}}, "formation_energy_from_the_elements_in_mid_gap": {"VASP_eV": -0.43, "dft_eV": -0.46, "difference_as_percent": -7.9}, "search_by_charge": {"+1": "It found no state more than 0.05 eV lower.", "−1": "It found no state more than 0.05 eV lower."}}}, "HSE06": {"method": {"name": "HSE06 supercell at one k-point, with the atoms relaxed from where r²SCAN+rVV10 left them after a search in PBEsol, and corrected for its size, with r²SCAN+rVV10's changes of energy in a larger supercell of 120 atoms at four k-points", "program": "Our DFT code, after the semilocal runs in VASP 6.6.1, with our own scripts for the search, the relaxations and the size correction", "known_error": "As it's run here, 22 levels of single acceptors were 0.12 eV from measured ones on average, or 29% of their mean depth. It gave no value for 2 more, which may be the harder ones. The tests of the method as it's run here weren't blind: the calculation, and our rules for which values count, were refined after results on those cases had been seen, though nothing was fitted to them."}, "values": {"host_band_gap_eV": 1.84, "stable_charges": [1, -1], "transition_levels": [{"charges": "+1/-1", "above_valence_band_eV": 0.5, "below_conduction_band_eV": 1.33}]}}, "DD-RSH-CAM": {"method": {"name": "DD-RSH-CAM supercell at one k-point, with the atoms relaxed from where r²SCAN+rVV10 left them after a search in PBEsol, and corrected for its size, with r²SCAN+rVV10's changes of energy in a larger supercell of 120 atoms at four k-points", "program": "Our DFT code, after the semilocal runs in VASP 6.6.1, with our own scripts for the search, the relaxations and the size correction", "known_error": "As it's run here, 20 levels of single acceptors were 0.53 eV from measured ones on average, or 122% of their mean depth, and mostly too deep. We count that as a miss. It gave no value for 4 more, which may be the harder ones. The tests of the method as it's run here weren't blind: the calculation, and our rules for which values count, were refined after results on those cases had been seen, though nothing was fitted to them."}, "values": {"host_band_gap_eV": 1.81, "stable_charges": [1, -1], "transition_levels": [{"charges": "+1/-1", "above_valence_band_eV": 0.5, "below_conduction_band_eV": 1.31}]}}}, "agreement": "The functionals r²SCAN+rVV10, HSE06 and DD-RSH-CAM agree that this defect can turn positive (a donor level) or negative (an acceptor level), and that it is stable at a charge of +1 and −1. A level counts here however deep it is, and needn't dope the crystal. The one level that can be compared is (+1/−1): r²SCAN+rVV10, HSE06 and DD-RSH-CAM put it 26%, 27% and 28% of the way up their gaps, and differ by 2% of the gap. These results aren't independent: the hybrids start from r²SCAN+rVV10's structures and spins, or from each other's, and try no other charge, and r²SCAN+rVV10 takes HSE06's band edges.", "formation_energy_from_the_elements_in_mid_gap": {"about": "The guest comes from its element at 0 K, and any atom that it replaces returns to its own, so no compound limits their chemical potentials. The Fermi level is in the middle of HSE06's gap, and each method has its own lowest charge there. The elements have r²SCAN's structures and magnetic orders in each method, but for weak moments and moves worth under 0.05 eV, and any change that r²SCAN found in a larger supercell is added in each. Unless it's noted otherwise, the r²SCAN and rev-vdW-DF2 values are VASP's, shifted by our DFT code's difference from it on single points in r²SCAN. The HSE06 value comes from the same code and supercells as its levels, with no dispersion forces. The rev-vdW-DF2 value comes from single points in VASP on r²SCAN's structures and spins, at each charge within 0.5 eV of the lowest in r²SCAN. HSE06's and rev-vdW-DF2's formation energies haven't been checked against measurements.", "r²SCAN+rVV10": {"program": "VASP, shifted towards our DFT code", "charge": -1, "energy_eV": -0.46}, "HSE06": {"program": "our DFT code", "charge": -1, "energy_eV": -0.5, "by_charge_with_fermi_level_at_valence_band_top_eV": {"+1": -0.59, "−1": 0.42}}, "rev-vdW-DF2": {"program": "VASP, shifted towards our DFT code", "charge": -1, "energy_eV": -0.2}, "agreement": {"on_the_sign": "they agree", "spread_eV": 0.3, "spread_as_percent_of_the_mean_size": 78}}, "explaining_quantities": {"about": "These are for the first supercell, and the charges that came out stable, except those whose energy is only an estimate. Each functional relaxes from the last one's structure, and stops once it's predicted to gain under 8 meV more (16 in r²SCAN, after its first step), so distances may be a few hundredths of an Å off its own minimum, or still the last one's. One k-point can split bonds that should be equal, by as much as 6% for a soft centre in a narrow gap, and so a splitting of that size doesn't show a real distortion. A guest's move off its site may be false too. Orbitals are Kohn–Sham ones at the supercell's one k-point, which misses the band edges, and count from that functional's own valence-band top with no correction for the cell's charge, so they aren't transition levels. The nearest atoms needn't all be bonded.", "host_band_edges_on_r²SCAN+rVV10's_structure_with_the_mean_potentials_aligned": {"r²SCAN+rVV10": {"valence_band_top_eV": 0.0, "conduction_band_bottom_eV": 1.45}, "HSE06": {"valence_band_top_eV": -0.23, "conduction_band_bottom_eV": 1.6}}, "host_static_permittivity_in_r²SCAN_principal_values": [11.1, 76.5, 126.2], "r²SCAN+rVV10": {"moments_and_shares": "within VASP's atomic spheres", "nearest_atoms_of_the_replaced_atom_Å": {"S": [2.53, 2.54, 2.55, 3.11, 3.13, 3.16]}, "by_charge": {"+1": {"nearest_atoms_Å": {"S": [2.56, 2.6, 2.62, 2.67, 3.04, 3.43]}, "guest_off_its_site_Å": 0.87, "largest_move_of_a_host_atom_Å": 1.16, "the_cell's_moment_μB": 0, "highest_filled_orbital": {"eV": -0.1, "percent_on_the_guest": 0}, "lowest_empty_orbital": {"eV": 1.62, "percent_on_the_guest": 1}}, "-1": {"nearest_atoms_Å": {"S": [2.56, 2.57, 2.59, 2.72, 3.58, 3.61]}, "guest_off_its_site_Å": 0.53, "largest_move_of_a_host_atom_Å": 0.34, "the_cell's_moment_μB": 0, "highest_filled_orbital": {"eV": -0.11, "percent_on_the_guest": 1}, "lowest_empty_orbital": {"eV": 1.81, "percent_on_the_guest": 0}}}}, "HSE06": {"moments_and_shares": "Hirshfeld's and Voronoi's, in our DFT code", "nearest_atoms_of_the_replaced_atom_Å": {"S": [2.51, 2.53, 2.53, 3.12]}, "by_charge": {"+1": {"nearest_atoms_Å": {"S": [2.56, 2.6, 2.61, 2.66, 3.07]}, "guest_off_its_site_Å": 0.87, "largest_move_of_a_host_atom_Å": 1.11, "the_cell's_moment_μB": 0, "highest_filled_orbital": {"eV": -0.16, "percent_on_the_guest": 0}, "lowest_empty_orbital": {"eV": 2.1, "percent_on_the_guest": 2}}, "-1": {"nearest_atoms_Å": {"S": [2.54, 2.55, 2.59, 2.75]}, "guest_off_its_site_Å": 0.53, "largest_move_of_a_host_atom_Å": 0.33, "the_cell's_moment_μB": 0, "highest_filled_orbital": {"eV": -0.15, "percent_on_the_guest": 1}, "lowest_empty_orbital": {"eV": 2.25, "percent_on_the_guest": 0}}}}, "DD-RSH-CAM": {"moments_and_shares": "Hirshfeld's and Voronoi's, in our DFT code", "nearest_atoms_of_the_replaced_atom_Å": {"S": [2.51, 2.53, 2.53, 3.12]}, "by_charge": {"+1": {"nearest_atoms_Å": {"S": [2.57, 2.62, 2.62, 2.67, 3.05]}, "guest_off_its_site_Å": 0.87, "largest_move_of_a_host_atom_Å": 1.14, "the_cell's_moment_μB": 0, "highest_filled_orbital": {"eV": -0.16, "percent_on_the_guest": 0}, "lowest_empty_orbital": {"eV": 2.06, "percent_on_the_guest": 2}}, "-1": {"nearest_atoms_Å": {"S": [2.56, 2.56, 2.6, 2.76]}, "guest_off_its_site_Å": 0.5, "largest_move_of_a_host_atom_Å": 0.33, "the_cell's_moment_μB": 0, "highest_filled_orbital": {"eV": -0.17, "percent_on_the_guest": 1}, "lowest_empty_orbital": {"eV": 2.23, "percent_on_the_guest": 0}}}}}, "structure": {"host": {"relaxed_in": "r²SCAN+rVV10", "relaxed_by": "our DFT code", "cell": {"a": 11.467, "b": 3.841, "c": 11.223}, "sites": [["Sb", "4c", 0.029, 0.25, 0.1735], ["Sb", "4c", 0.3524, 0.25, 0.9652], ["S", "4c", 0.0497, 0.25, 0.6223], ["S", "4c", 0.2047, 0.25, 0.3092], ["S", "4c", 0.3759, 0.25, 0.561]], "starting_structure": "a calculated one from the Materials Project"}, "defect_in_r²SCAN+rVV10": {"supercell_vectors_Å": [[0.0, 0.0, -11.223], [0.0, -11.467, 0.0], [-11.522, 0.0, 0.0]], "the_16_nearest_atoms_from_the_guest_by_charge_Å": {"+1": [["S", -1.71, 1.91, 0.01], ["S", -0.36, -1.07, 2.34], ["S", 1.27, -0.24, -2.28], ["S", 1.73, 1.73, 1.07], ["S", -0.44, -2.98, -0.45], ["S", -0.92, 2.88, -1.63], ["Sb", 3.56, 0.63, -0.12], ["S", -2.42, -0.17, -2.7], ["Sb", 1.54, 0.11, 3.47], ["Sb", 1.42, 1.95, -3.32], ["Sb", 1.48, -3.71, 1.31], ["S", 3.43, -1.12, 2.29], ["Sb", -4.17, 0.7, -0.64], ["Sb", -2.42, 0.08, 3.83], ["Sb", -2.38, -3.65, 1.31], ["Sb", -0.44, -1.36, -4.34]], "-1": [["S", -2.18, 0.91, 0.97], ["S", 2.2, 0.9, 0.97], ["S", 0.01, 1.65, -2.0], ["S", 0.0, -1.9, 1.95], ["S", -1.91, -1.24, -2.77], ["S", 1.92, -1.24, -2.79], ["Sb", -3.84, -0.26, -0.39], ["Sb", 3.87, -0.26, -0.38], ["Sb", 0.02, 3.47, 1.9], ["Sb", 1.96, -0.92, 3.4], ["Sb", -1.96, -0.94, 3.39], ["S", 0.0, -4.0, -0.67], ["Sb", -1.85, 1.04, -3.68], ["Sb", 1.89, 1.05, -3.69], ["S", -3.85, 1.71, -2.01], ["S", 3.86, 1.7, -2.0]]}}}, "notes": {"on all the methods": ["Charges from +1 to −1 were calculated, in a supercell of 60 atoms whose images lie 11.2 Å apart. There, at one mean-value k-point, away from Γ, VASP relaxed 52 defect structures with PBEsol, and then, with r²SCAN+rVV10, the best at each charge that the defect held. A relaxation stops, often at its first step in the second functional, once it is predicted to gain under 4 meV more in the first or 8 meV in the second (16 after its first step), and that gain is counted. One that runs out of steps may have up to 50 meV left. The size correction (after Kumagai and Oba) uses a static permittivity of 11 to 126 by axis. Of the structures in PBEsol, 24 began from random distortions on the reported site, at charges of +1 and −1, and ten of these came to no usable end. Where PBEsol left other forms near the best there, the lowest few were relaxed in r²SCAN+rVV10 too. Last, one in PBEsol began from the best structure of a nearby charge. That stage found no clearly lower state that is counted. Since the first supercell's size can decide between close structures, one more of them, at a charge of −1, was relaxed in r²SCAN+rVV10 in a larger one too. No clearly lower state came of that. Each of two sites of Sb had its own search through the charges. The numbers here are for the site Sb1, on which the defect costs least in r²SCAN+rVV10, to within 0.05 eV, at a charge of +1.", "The levels on the other site are only for information, and are from r²SCAN+rVV10's energies in the first supercell, counted from HSE06's valence-band top. On Sb2 it costs 0.01 eV less in mid-gap, and has (+1/−1) at 0.35 eV.", "This Cd has no valence electron left to give once the defect's charge is −1, so at +1 the further holes are on the host's atoms.", "Only the nearest neighbours are listed, so longer bonds may be left out.", "An element's sites are numbered in the order in which the structure lists them.", "Every value leaves out spin–orbit coupling, which in r²SCAN+rVV10 narrows the host's gap by 0.06 eV (4%).", "The host was relaxed with its symmetry kept. On a coarser k-mesh that both codes took, VASP's gap with the supercell's PAW files differs from our DFT code's in HSE06 by −0.042 eV (−2.3%), and in DD-RSH-CAM by −0.082 eV (−4.5%). The conduction-band bottom is set by our DFT code's gap, so depths below it from VASP's cells would change by as much against VASP's own.", "DD-RSH-CAM's share of exact exchange comes from the electronic permittivity in r²SCAN, and wasn't made self-consistent. Fitted to the screening in the random-phase approximation on r²SCAN's bands, its inverse range is 1.24 Å⁻¹.", "The search can still miss a lower structure. In 91 settled defects of a random sample, twelve further random starting structures at each charge that they held lowered the least energy at some Fermi level by over 0.1 eV in 11, in r²SCAN's first supercell. The median of those falls was 0.4 eV (17% of the gap), and the largest 1.9 eV. Counting unstable charges too, 27 of 424 states fell by over 0.1 eV. This record's values include no such further random structures.", "To scale any error here, 0.1 eV is 5.5% of this crystal's gap in HSE06. The tests and other runs of ours that the methods' notes cite mostly used earlier builds of the programs."], "on r²SCAN+rVV10": ["Aligned by the mean electrostatic potential, HSE06's valence-band top lies 0.23 eV below r²SCAN+rVV10's, and its conduction-band bottom 0.15 eV above r²SCAN+rVV10's, whose gap is 1.45 eV with the supercell's settings. Unless it is said below, a deep level stays put while those edges move, so its depth changes by that edge's shift.", "With r²SCAN+rVV10, VASP also relaxed the states that are stable or nearly so in a larger supercell, of 120 atoms whose images lie 16.0 Å apart, and corrected them likewise. That changed their energies by −0.08 eV at +1 and −0.06 eV at −1. In that cell they and the perfect crystal were last relaxed with four k-points in place of one, which by itself changed their energies by up to 0.02 eV. The results include those changes, while the structures are the first cell's. Any other charge takes the change of the nearest one that was repeated. Counting from the valence-band top, the first cell alone gave (+1/−1) at 0.46 eV.", "The level (+1/−1) takes more than one electron at once (negative U), and there the charge 0 lies 0.47 eV higher by a hydrogen-like estimate.", "At a charge of −1, it has 4 S at 2.56 to 2.72 Å, where Sb had 3 S at 2.54 Å, and lies 0.5 Å off the site. At a charge of +1, it has 5 S at 2.56 to 3.04 Å, where Sb had 3 S at 2.54 Å (of which 1 S is now 3.43 Å away), and lies 0.9 Å off the site, and one S atom has moved 1.2 Å towards the defect's site, and two S have formed a bond of 2.06 Å.", "With the Fermi level less than 0.60 eV below the conduction-band bottom its energy is below zero, so it would form until it had pushed the Fermi level back.", "The chemical potentials rest on energies at 0 K in r²SCAN+rVV10, by our DFT code, of the elements, the host and any competing phases, each relaxed within its symmetry and searched for lower magnetic states in small cells. Those phases were picked from lists of known and predicted crystals by earlier calculations and learned potentials' estimates, so one may have been missed. Unmeasured cells that seem to be only the host with a little of the guest weren't counted."], "on HSE06": ["Our DFT code then relaxed the perfect cell and two of the defect's structures in HSE06, on the same lattice but without dispersion forces. The perfect cell's atoms moved by up to 0.03 Å, which gained 0.14 eV, and the defect's structures were given the same moves beforehand. The valence-band top and the gap of 1.84 eV are HSE06's by our DFT code for the crystal's own cell, whose atoms were relaxed likewise, but on a k-mesh and with its symmetry kept. That widened the gap by 0.01 eV.", "At each structure's end our DFT code searched for a lower electronic state, with the net spin free. The atoms were held in that search, so it can miss a state that is lower only once they have moved. For the states that count it found none more than 0.03 eV lower.", "With r²SCAN+rVV10, VASP also relaxed the states that are stable or nearly so in a larger supercell, of 120 atoms whose images lie 16.0 Å apart, and corrected them likewise. That changed their energies by −0.08 eV at +1 and −0.06 eV at −1. In that cell they and the perfect crystal were last relaxed with four k-points in place of one, which by itself changed their energies by up to 0.02 eV. HSE06 wasn't run in that cell, and its energies at those charges are given the same changes. Any other charge takes the change of the nearest one that was repeated.", "As the Fermi level rises through the gap, the defect's charge goes from +1 to −1. (+1/−1) lies 0.50 eV above the valence-band top and 1.33 eV below the conduction-band bottom. It takes more than one electron at once (negative U), and there the charge 0 lies 0.50 eV higher by a hydrogen-like estimate.", "Counting from the valence-band top, the study from r²SCAN+rVV10's energies, in HSE06's gap of 1.83 eV on r²SCAN's structure, has (+1/−1) at 0.47 eV.", "At a charge of −1, it has 4 S at 2.54 to 2.75 Å, where Sb had 3 S at 2.50 to 2.53 Å, and lies 0.5 Å off the site. At a charge of +1, it has 5 S at 2.56 to 3.07 Å, where Sb had 3 S at 2.50 to 2.53 Å (of which 1 S is now 3.41 Å away), and lies 0.9 Å off the site, and one S atom has moved 1.1 Å towards the defect's site, and two S have formed a bond of 2.07 Å.", "The defect's own relaxation in HSE06 gained 0.06 eV at +1 and 0.01 eV at −1."], "on DD-RSH-CAM": ["Our DFT code then relaxed the perfect cell and two of the defect's structures in DD-RSH-CAM, on the same lattice but without dispersion forces. The perfect cell's atoms moved by up to 0.03 Å, which gained 0.10 eV, and the defect's structures were given the same moves beforehand. The valence-band top and the gap of 1.81 eV are DD-RSH-CAM's by our DFT code for the crystal's own cell, whose atoms were relaxed likewise, but on a k-mesh and with its symmetry kept. That widened the gap by 0.01 eV. DD-RSH-CAM's share of exact exchange falls from 100% at short range to 9% at long range, which is the inverse of the crystal's electronic permittivity, and is half way between at 0.4 Å.", "At each structure's end our DFT code searched for a lower electronic state, with the net spin free. The atoms were held in that search, so it can miss a state that is lower only once they have moved. For the states that count it found none more than 0.03 eV lower.", "With r²SCAN+rVV10, VASP also relaxed the states that are stable or nearly so in a larger supercell, of 120 atoms whose images lie 16.0 Å apart, and corrected them likewise. That changed their energies by −0.08 eV at +1 and −0.06 eV at −1. In that cell they and the perfect crystal were last relaxed with four k-points in place of one, which by itself changed their energies by up to 0.02 eV. DD-RSH-CAM wasn't run in that cell, and its energies at those charges are given the same changes. Any other charge takes the change of the nearest one that was repeated.", "As the Fermi level rises through the gap, the defect's charge goes from +1 to −1. (+1/−1) lies 0.50 eV above the valence-band top and 1.31 eV below the conduction-band bottom. It takes more than one electron at once (negative U), and there the charge 0 lies 0.49 eV higher by a hydrogen-like estimate.", "Counting from the valence-band top, the study from r²SCAN+rVV10's energies, in HSE06's gap of 1.8 eV, has (+1/−1) at 0.47 eV. That puts (+1/−1) 1.35 eV below HSE06's conduction-band bottom.", "At a charge of −1, it has 4 S at 2.56 to 2.76 Å, where Sb had 3 S at 2.50 to 2.53 Å, and lies 0.5 Å off the site. At a charge of +1, it has 5 S at 2.57 to 3.05 Å, where Sb had 3 S at 2.50 to 2.53 Å (of which 1 S is now 3.43 Å away), and lies 0.9 Å off the site, and one S atom has moved 1.1 Å towards the defect's site, and two S have formed a bond of 2.07 Å.", "The defect's own relaxation in DD-RSH-CAM gained 0.04 eV at +1 and 0.01 eV at −1."]}, "run_times": ["HSE06 single point, with a search for lower states, in our DFT code (60 atoms): 132 s on 8 vCPUs (AMD EPYC).", "HSE06 relaxation, with a search for lower states, in our DFT code (60 atoms): 11 s on one H100.", "HSE06 band edges of the host in our DFT code, 2 runs (20 atoms): 21 to 49 s each on 16 vCPUs (AMD EPYC, Intel Xeon).", "HSE06 relaxation of the host's own cell in our DFT code (20 atoms): 162 s on 8 vCPUs (Intel Xeon).", "HSE06 relaxation, with a search for lower states, in our DFT code, 2 runs (60 atoms): 467 to 540 s each on 8 vCPUs (Intel Xeon).", "DD-RSH-CAM single point, with a search for lower states, in our DFT code (60 atoms): 189 s on 8 vCPUs (AMD EPYC).", "DD-RSH-CAM relaxation, with a search for lower states, in our DFT code, 3 runs (60 atoms): 157 to 629 s each on 8 vCPUs (AMD EPYC, Intel Xeon).", "DD-RSH-CAM band edges of the host in our DFT code, 2 runs (20 atoms): 25 to 55 s each on 16 vCPUs (AMD EPYC, Intel Xeon).", "DD-RSH-CAM relaxation of the host's own cell in our DFT code (20 atoms): 129 s on 8 vCPUs (AMD EPYC).", "HSE06 single point of a reference in our DFT code, 2 runs (2 atoms): 17 to 18 s each on 8 vCPUs (AMD EPYC).", "r²SCAN+rVV10 single point, with a search for lower states, in our DFT code, 3 runs (60 atoms): 50 to 128 s each on 8 vCPUs (AMD EPYC, Intel Xeon).", "r²SCAN+rVV10 single point of a reference in our DFT code, 2 runs (2 atoms): 4 to 18 s each on 8 vCPUs (AMD EPYC, Intel Xeon)."]}